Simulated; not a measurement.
{"formula": "La2Ni2Ge2C", "space_group": "C2/m", "property": "orbital make-up of the electronic states", "method": {"name": "r²SCAN, with Löwdin's projections of the states", "program": "our DFT code", "known_error": "In our tests on 61 crystals, our DFT code and VASP agreed within 0.05 eV on a centre and 1 point on a share nine times in ten, but another choice of orbitals often changes a share by 10 to 60% of itself, and typically moves a centre by 0.1 eV, or by 0.3 for an early metal's d and 0.7 for a metal's p."}, "notes": ["Our DFT code projects the states on free atoms' orbitals, made orthogonal by Löwdin's method, and our own script averages over energy, so counts and shares are approximate.", "A shell's centre is the mean energy of the middle 80% of its filled states, over all its element's atoms, and its marks are the means around their 10% and 90% points. Its count includes its share of the bonds, so a formally empty shell has one too.", "Energies are from the Fermi level, and states are counted down to −12 eV, or −17 for La 5d, Ge 4s, Ge 4p and C 2p. A shell may have gaps between its marks, so its centre is a mean and needn't be a level. Weight in a distant band can pull a mark far out, and the centre too.", "Densities of states are of both spins, and are converged to about 5%, except beside narrow peaks and in dips. Those at the Fermi level are averaged over about 0.1 eV, so beside a steep edge they take in its tail.", "The rest of the states lies in shells that aren't named, such as most elements' outer s, or in no orbital, as between the atoms. Most metals' empty p shells aren't projected on, so their neighbours' counts and shares take in part of that weight.", "The d shell of La is wide enough to take in part of the neighbours' states, so its weight in the filled states and at the Fermi level can be too high.", "The f shell of La is empty in the free atom, so its count is mixed in from other states, and its weight in the filled states and at the Fermi level depends much on the projection."], "values": {"filled_shells": {"La 5d": {"electrons_per_atom": 2.1, "centre_eV": null, "lower_mark_eV": null, "upper_mark_eV": -0.4}, "La 4f": {"electrons_per_atom": 0.2, "centre_eV": -1.96, "lower_mark_eV": -5.9, "upper_mark_eV": -0.2}, "Ni 3d": {"electrons_per_atom": 8.7, "centre_eV": -2.64, "lower_mark_eV": -4.3, "upper_mark_eV": -1.1}, "Ge 4s": {"electrons_per_atom": 1.4, "centre_eV": -8.78, "lower_mark_eV": -9.7, "upper_mark_eV": -5.6}, "Ge 4p": {"electrons_per_atom": 2.9, "centre_eV": -2.77, "lower_mark_eV": -4.8, "upper_mark_eV": -0.7}, "C 2p": {"electrons_per_atom": 3.2, "centre_eV": -3.7, "lower_mark_eV": -5.3, "upper_mark_eV": -0.7}}, "states_at_the_fermi_level_per_eV_per_atom": 0.61, "mean_states_per_eV_per_atom_in_ranges_from_the_fermi_level": {"−1.5 to 0 eV": 0.59, "−0.3 to 0 eV": 0.57, "0 to 0.3 eV": 0.5, "0 to 1.5 eV": 0.56}, "shares_at_the_fermi_level_percent": {"Ni 3d": 31, "La 5d": 27, "Ge 4p": 17, "C 2p": 14, "La 4f": 5, "Ge 4s": 1, "the rest": 5}, "states_at_the_fermi_level_per_eV_per_atom_of_its_element": {"La 5d": 0.59, "La 4f": 0.11, "Ni 3d": 0.67, "Ge 4s": 0.03, "Ge 4p": 0.36, "C 2p": 0.58}}, "structure": {"cell": {"a": 11.22, "b": 4.132, "c": 7.122, "beta": 127.67}, "sites": [["La", "4i", 0.4431, 0, 0.1871], ["Ni", "4i", 0.1861, 0, 0.2696], ["Ge", "4i", 0.184, 0, 0.6094], ["C", "2a", 0, 0, 0]], "relaxed_in": "r²SCAN", "starting_structure": "a calculated one from the Alexandria database"}, "ground_state": {"method": "r²SCAN", "program": "our DFT code", "energy_above_hull_meV_per_atom": 62, "magnetic_order": "none"}, "notes_on_the_results": {"notes": ["Part of La 5d lies far down, among the s bands, which pull its lower mark down to −8.7 eV, and can pull its centre too, which comes out at −2.77 eV, so neither is given as a value.", "Within 1.5 eV of the Fermi level the density of states, per eV and atom and averaged over about 0.1 eV, is highest (0.75) at −0.95 eV. Within 1.5 eV of the Fermi level it is lowest (0.45) at +1.40 eV."]}, "run_times": {"this_property": ["Our DFT code, r²SCAN single point with density of states (7 atoms, 10×10×10 k-mesh, 18×18×18 k-mesh for the density of states): 68 s on 16 vCPUs (AMD EPYC)."]}}